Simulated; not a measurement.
{"formula": "NiTcI6", "space_group": "P-31m", "property": "relaxed structure and formation energy", "method": {"name": "r²SCAN+U+rVV10 (U = 2.4 eV on Ni)", "program": "our DFT code", "known_error": "On oxides and halides with a U in our tests, it missed measured formation enthalpies by 0.03 eV per atom and volumes by 2% on average. Its competing phases and elements may have used any of our builds. Put on one zero, their energies agreed within 0.13 meV per atom in nine of ten, but about one magnetic run in fifty ended in another state."}, "notes": ["A learned potential took the relaxation's first steps, and DFT finished it. No distortion of lower symmetry was looked for, except any that an order of spins or orbitals brings, so the crystal may be unstable against one.", "The values with spin–orbit coupling rest on a further run, with no atom moved and the spins started along c. All the others leave it out. In our tests on six compounds, our DFT code and VASP differed by 0.01 eV per atom on average in the coupling's effect on the formation energy.", "The hull is built from a list of measured and predicted phases of these elements, in the same method. Most of those were relaxed by a learned potential and then loosely by DFT, which in a few left the potential's cell as it was.", "The energies of the metals with a U, and of O₂, F₂ and Cl₂, each have a shift that is fitted to measured formation enthalpies.", "The density takes Tc's mass number as 98.", "The formation energy is relative to Ni's fitted energy, hcp Tc and solid I₂.", "Our list of phases has no other structure of this formula, so none was compared.", "Technetium has no stable isotope, so this crystal is radioactive.", "Its gap is called direct or indirect in the zone of the magnetic cell, which is twice as large as the crystal's primitive cell and folds its bands.", "With spin–orbit coupling a gap in r²SCAN+U+rVV10 is usually too narrow, so it needn't be nearer the real one than the gap without.", "r²SCAN+U+rVV10 can choose the wrong magnetic order, or give one to a crystal that really has none."], "caution": "Some of these results are doubtful; see the notes after them.", "values": {"formation_energy_eV_per_atom": -0.22, "energy_above_hull_meV_per_atom": 21, "band_gap_eV": 0.89, "gap_is_direct": false, "least_direct_gap_eV": 0.91, "density_g_per_cm3": 5.46, "volume_Å3_per_atom": 34.88, "magnetic_order": "antiferromagnetic", "kind_of_order_is_decided_in_this_method": true, "net_moment_μB_per_formula_unit": 0.0, "formation_energy_with_spin_orbit_eV_per_atom": -0.208, "band_gap_with_spin_orbit_eV": 0.72, "dimensions_of_bonding": 1, "is_polar": false, "nearest_neighbours_Å": {"Tc–I": 2.73, "Ni–I": 2.75}, "neighbours": {"Ni": "6 I at 2.75 Å [NiI₆ octahedron]", "Tc": "6 I at 2.73 Å [TcI₆ octahedron]", "I": "1 Tc at 2.73 Å and 1 Ni at 2.75 Å (Tc–I–Ni 74°)"}, "shortest_distances_of_other_pairs_Å": {"Ni–Tc": 3.29}, "lowest_mixture_of_other_formulas": [{"formula": "TcI4", "space_group": "Pbca", "share_of_atoms": 0.625, "formation_energy_eV_per_atom": -0.215, "structure_is_by_analogy": true}, {"formula": "NiI2", "space_group": "R-3m", "share_of_atoms": 0.375, "formation_energy_eV_per_atom": -0.283, "structure_is_from": "the Materials Project"}], "energy_above_that_mixture_meV_per_atom": 21}, "structure": {"cell": {"a": 6.997, "c": 6.582}, "sites": [["Ni", "1a", 0, 0, 0], ["Tc", "1b", 0, 0, 0.5], ["I", "6k", 0.3132, 0, 0.2524]], "relaxed_in": "r²SCAN+U+rVV10 (U = 2.4 eV on Ni)", "before_relaxation": {"source": "a calculated one from the Alexandria database", "space_group": "C2/m", "cell": {"a": 7.631, "b": 13.353, "c": 6.586, "beta": 90.4}, "sites": [["Ni", "2a", 0, 0, 0], ["Tc", "2c", 0, 0, 0.5], ["I", "4i", 0.2869, 0, 0.253], ["I", "8j", 0.1436, 0.1421, 0.7502]]}}, "notes_on_the_results": {"notes": ["The crystal's relaxation began in space group C2/m with 8 atoms in the primitive cell, and ended within 0.03 Å of the higher symmetry of space group P-31m.", "Through its 6 I, Ni shares faces with 2 Tc. Through its 6 I, Tc shares faces with 2 Ni.", "The strongest bonds, judged by their lengths, form chains, and the shortest contact between those is I–I at 4.17 Å.", "Occupations of the d shells' natural orbitals, out of 1 for each spin, with U = 2.4 eV on Ni: Ni, majority 1.00 × 2, 0.99 × 3 and minority 0.99 × 3, 0.27 × 2.", "Its band edges weren't searched for again with spin–orbit coupling, so its gap with that may be too wide.", "The crystal has moments on Tc, which has no U, and in our tests on such compounds the gap in r²SCAN+U+rVV10 was typically a third of HSE06's."]}, "run_times": {"relaxation_and_ground_state": ["The learned potential PET-OMat, first guess at the structure, which DFT may not use (8 atoms): 14 s on 4 vCPUs (Intel Xeon).", "Our DFT code, r²SCAN+U+rVV10 single point, 4 runs (8 atoms): from 17 s (64 k-points, light settings) to 25 s (36 k-points, spin-polarised) on 4 vCPUs (Intel Xeon), summing to 82 s.", "Our DFT code, r²SCAN+U+rVV10 single point, 14 runs (spin-polarised): from 8 s (16 atoms, 32 k-points, light settings) to 48 s (32 atoms, 16 k-points, light settings) on 16 vCPUs, summing to 4.9 min.", "Our DFT code, r²SCAN+U+rVV10 relaxation, 7 runs (spin-polarised): from 11 s (8 atoms, 64 k-points, 2 steps) to 76 s (8 atoms, 144 k-points, 5 steps) on 16 vCPUs (Intel Xeon), summing to 3.6 min.", "Our DFT code, r²SCAN+U+rVV10 single point with band energies, 3 runs (16 atoms, spin-polarised): from 27 s (24 k-points, bands at 13 k-points) to 65 s (72 k-points, bands at 93 k-points) on 16 vCPUs (Intel Xeon), summing to 2.4 min.", "Our DFT code, r²SCAN+U+rVV10+SOC single point with band energies (16 atoms, 24 k-points, bands at 13 k-points): 64 s on 16 vCPUs (Intel Xeon).", "Together these used 3.3 vCPU-hours."]}}